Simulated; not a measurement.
{"formula": "BaLaMnS4", "space_group": "Cmcm", "property": "magnetic moments under pressure", "method": {"name": "r²SCAN, from cells of slightly less and more volume with the shape and atoms relaxed, at 0 K", "program": "dft", "known_error": "In our tests of r²SCAN on three strongly magnetic metals, the net moment's fall with pressure was within 12% of the measured one in two of them, but three times too small in YFe₂, and in 29 crystals whose d ln m/d ln V was 1 or more, another meta-GGA found no magnetic order in half, and typically differed by a factor of two in the rest."}, "notes": ["The remaining notes are on the crystal's structure and ground state.", "Without a U, r²SCAN can turn an insulating sulfide or selenide with moments into a metal, as r²SCAN did GaV₄S₈ in our tests, though most such metals had no gap in HSE06 either.", "r²SCAN can give a metal moments that are too large, or that the real one lacks, and can choose the wrong order."], "caution": "Some of these results are doubtful; see the notes after them.", "values": {"log_moment_slope_with_log_volume": 0.3, "hydrostatic_bulk_modulus_GPa": 66.7}, "structure": {"cell": {"a": 6.584, "b": 15.233, "c": 6.623}, "sites": [["Ba", "4c", 0, 0.1067, 0.25], ["La", "4c", 0, 0.3829, 0.25], ["Mn", "4c", 0, 0.7529, 0.25], ["S", "4c", 0, 0.5715, 0.25], ["S", "4c", 0, 0.9097, 0.25], ["S", "8d", 0.25, 0.25, 0]], "relaxed_in": "r²SCAN", "starting_structure": "a calculated one from the Alexandria database"}, "ground_state": {"method": "r²SCAN", "program": "dft", "energy_above_hull_meV_per_atom": 68, "magnetic_order": "ferromagnetic"}, "notes_on_the_results": {"notes": ["With 2% less and more volume (steps of 0.02 in ln V), and the shape and atoms relaxed, in the same magnetic order, the pressure changes by +1.40 and −1.27 GPa, which is a bulk modulus of 66.7 GPa. Each 1% of volume changes a by 0.32%, b by 0.36% and c by 0.33%.", "The integral of the spin density's size, which is 0.63 μB per atom, changes by −0.60% when squeezed and by +0.60% when stretched, so d ln m/d ln V is 0.30. The net moment doesn't change.", "Its elastic constants didn't settle whether the structure is mechanically stable, and these results are for it with its symmetry kept."]}, "run_times": {"this_property": ["r²SCAN relaxation in a fixed cell, 8 runs (14 atoms, 288 k-points, spin-polarised): from 17 s (2 steps) to 1.9 min (5 steps) on 16 vCPUs, summing to 6.0 min."]}}